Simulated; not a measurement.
{"formula": "Ca2MnIr4Ge3", "space_group": "P-4m2", "property": "Mössbauer parameters", "of": {"nucleus": "193Ir"}, "method": {"name": "r²SCAN", "program": "dft", "known_error": "These runs use the DFT code's usual PAW data, as the ground state did."}, "notes": ["The hyperfine field rests on the calculated magnetic order, leaves out its orbital and dipolar parts, which can be as large, and isn't given as a value. It has hardly been tested at this nucleus, and may be several times off.", "Spin–orbit coupling is left out, which can move the gradients at and beside Ir. In our tests it moved some heavy elements' by next to nothing, and Bi's in Bi₂Se₃ by over half.", "The gradients are those of the magnetic state, whose order, uneven filling of the orbitals or slight distortion can give a site a gradient or an asymmetry that the structure's symmetry forbids.", "The remaining notes are on the crystal's structure and ground state.", "A non-collinear magnetic order, of which none was calculated, may be lower.", "r²SCAN can give a metal moments that are too large, or that the real one lacks, and can choose the wrong order."], "values": {"sites": {"Ir1": {"isomer_shift_mm_per_s": -0.45, "quadrupole_splitting_mm_per_s": 2.8, "Vzz_1e21_V_per_m2": 18.1, "asymmetry": 0, "Vzz_axis": "along c", "contact_hyperfine_field_T": null}, "Ir2": {"isomer_shift_mm_per_s": -0.51, "quadrupole_splitting_mm_per_s": 2.6, "Vzz_1e21_V_per_m2": 16.8, "asymmetry": 0, "Vzz_axis": "along c", "contact_hyperfine_field_T": null}, "Ir3": {"isomer_shift_mm_per_s": 1.16, "quadrupole_splitting_mm_per_s": -2.57, "Vzz_1e21_V_per_m2": -15.6, "asymmetry": 0.64, "Vzz_axis": "along c (towards a neighbouring Ge)", "contact_hyperfine_field_T": null}}, "mean_isomer_shift_mm_per_s": 0.34}, "structure": {"cell": {"a": 4.166, "c": 10.311}, "sites": [["Ca", "2g", 0, 0.5, 0.2532], ["Mn", "1a", 0, 0, 0], ["Ir", "1c", 0.5, 0.5, 0.5], ["Ir", "1d", 0, 0, 0.5], ["Ir", "2g", 0, 0.5, 0.8663], ["Ge", "1b", 0.5, 0.5, 0], ["Ge", "2g", 0, 0.5, 0.6285]], "relaxed_in": "r²SCAN", "starting_structure": "a calculated one from the Alexandria database"}, "ground_state": {"method": "r²SCAN", "program": "dft", "energy_above_hull_meV_per_atom": 5, "magnetic_order": "antiferromagnetic"}, "notes_on_the_results": {"notes": ["The parameters are for atoms at rest. Velocities are for the γ ray of 73 keV. The splitting has the sign of eQVzz, for the ground level's tabulated quadrupole moment Q of +751 mb (Stone, IAEA, INDC(NDS)-0833, 2021). A site's number counts its element's sites in the structure's order.", "At Ir1 the calculation gives a contact hyperfine field of zero.", "At Ir2 the calculation gives a contact hyperfine field of size 44.7 T.", "At Ir3 the calculation gives a contact hyperfine field of zero.", "By Löwdin's projections in the DFT code, Ir1's d orbitals hold 8.13 electrons, and dxy + dx²−y² − (dxz + dyz)/2 − dz² is −0.21, with z along the axis of Vzz; Ir2's d orbitals hold 8.13 electrons, and dxy + dx²−y² − (dxz + dyz)/2 − dz² is −0.22, with z along the axis of Vzz; Ir3's d orbitals hold 8.25 electrons, and dxy + dx²−y² − (dxz + dyz)/2 − dz² is +0.14, with z along the axis of Vzz. These counts move charge from anions to cations, so they compare only between sites with like neighbours, and to about 0.03 electron. A positive imbalance makes Vzz more positive, but uneven p orbitals, which aren't counted, often outweigh it.", "The isomer shift is against Ir metal, from the density at the nucleus by a straight line that is fitted to the measured shifts of 7 sites. So few sites make the known error itself unsure, and five of them are complex ions, which we calculated in salts of our own choice."]}, "run_times": {"this_property": ["r²SCAN single point with electric field gradients (20 atoms, 512 k-points, spin-polarised): 2.3 min on 16 vCPUs (Intel Xeon).", "r²SCAN single point with electric field gradients on a coarser k-mesh as a check (20 atoms, 294 k-points, spin-polarised): 5.0 min on 4 vCPUs (Intel Xeon).", "r²SCAN single point (20 atoms, 294 k-points, spin-polarised): 1.8 min on 16 vCPUs (AMD EPYC).", "Together these used 85 vCPU-minutes."]}}